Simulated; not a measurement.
{"formula": "ScFe12", "space_group": "I4/mmm", "property": "plasma frequency and Fermi velocity", "method": {"name": "r²SCAN", "program": "The DFT code and BoltzTraP2 26.3.1", "known_error": "In our tests on 28 metals, its plasma frequencies missed the measured ones by 13% in the median and were mostly too high, most of all in the magnets Fe and FeSn, at 1.7 and 2.6 times the measured."}, "notes": ["BoltzTraP2 interpolated the bands from 351 irreducible k-points. The sums over the Fermi surface are at 300 K, without spin–orbit coupling. The plasma frequency is Drude's, unscreened. All electrons are taken to have one mean free path λ, which isn't calculated. Correlations that make electrons heavier are left out.", "These are the figures of the magnetic order that is given, and can change much with that order.", "The remaining notes are on the crystal's structure and ground state.", "r²SCAN puts the magnetic metals Cr, Fe and Co too low in energy beside many of their compounds, so one that has been made can seem unstable, most of all where that element is among its competing phases.", "r²SCAN can give a metal moments that are too large, or that the real one lacks, and can choose the wrong order."], "values": {"plasma_frequency_eV": 3.9, "rms_fermi_velocity_1e5_m_per_s": 3.91, "resistivity_times_mean_free_path_1e-16_ohm_m2": 16.0, "lowest_plasma_frequency_eV": 3.79, "highest_plasma_frequency_eV": 4.13, "resistivity_times_mean_free_path_along_best_axis_1e-16_ohm_m2": 12.9, "resistivity_times_mean_free_path_along_worst_axis_1e-16_ohm_m2": 18.3, "spin_polarisation_of_current_percent": 55}, "structure": {"cell": {"a": 8.358, "c": 4.755}, "sites": [["Sc", "2a", 0, 0, 0], ["Fe", "8f", 0.25, 0.25, 0.25], ["Fe", "8i", 0.3572, 0, 0], ["Fe", "8j", 0.2845, 0.5, 0]], "relaxed_in": "r²SCAN", "starting_structure": "a guess, made by putting other elements into another crystal's structure, and relaxing or resizing it with learned potentials"}, "ground_state": {"method": "r²SCAN", "program": "dft", "energy_above_hull_meV_per_atom": 60, "magnetic_order": "ferrimagnetic"}, "notes_on_the_results": {"notes": ["The plasma frequency is 3.79 eV in the ab plane and 4.13 along c, with a root mean square of 3.90.", "The resistivity times λ is 18.3 × 10⁻¹⁶ Ω m² in the ab plane and 12.9 along c, with a harmonic mean of 16.0.", "The mean plasma frequency is 3.44 eV for the majority spin and 1.84 eV for the minority spin, which add in squares. In these sums the two spins have 0.14 and 0.35 states per eV and atom, with root-mean-square velocities of 6.54 and 2.17 × 10⁵ m/s. With one relaxation time, the current's spin polarisation is 55%, in favour of the majority spin."]}, "run_times": {"this_property": ["r²SCAN single point with band energies, 8 runs (13 atoms, 648 k-points, spin-polarised): from 24 s (bands at 160 k-points) to 64 s (bands at 120 k-points) on 16 vCPUs, summing to 5.1 min.", "BoltzTraP2, band interpolation and Boltzmann transport, 3 runs (13 atoms, 18 bands): from 18 s (351 irreducible k-points) to 29 s (120 irreducible k-points) on 4 vCPUs (AMD EPYC), summing to 66 s.", "Together these used 86 vCPU-minutes."]}}